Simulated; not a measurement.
{"material": "amorphous Zn₃₈Ga₃₇In₂₅ oxide", "nominal_atomic_percent": {"Ga": 16.02, "In": 10.82, "O": 56.71, "Zn": 16.45}, "how_its_cells_were_made": "The learned potential PET-MAD-S 1.6 cooled 6 melts of about 98 atoms (starting temperature 2700 to 3700 K) at 60 to 80 K/ps, with its pressure corrected to DFT's, to 45% of their starting temperature, and then to 300 K in a few ps. VASP, in r²SCAN+rVV10 without spin, then relaxed each glass's atoms and volume at 0 K. Springs kept the hot anions from pairing. So fast a quench leaves more disorder than a real glass has, and the composition may really crystallise or unmix.", "cell": "Number 5 of 5. One cell's values scatter about the glass's.", "atoms_in_the_cell": {"Ga": 15, "In": 11, "O": 55, "Zn": 16}, "structure": {"method": "A learned potential's quench, last relaxed in r²SCAN+rVV10 by our DFT code.", "cubic_cell_side_angstrom": 10.786, "positions_angstrom": {"Ga": [[7.57, 4.42, 3.68], [9.03, 8.61, 8.25], [3.73, 6.56, 10.13], [9.78, 6.94, 3.51], [1.94, 7.63, 4.12], [6.08, 8.46, 8.22], [8.77, 5.65, 8.65], [10.61, 4.38, 0.17], [6.53, 0.56, 9.25], [0.13, 3.52, 7.74], [7.38, 8.2, 2.43], [2.79, 4.28, 7.77], [4.86, 3.7, 10.39], [3.89, 0.55, 10.48], [9.73, 7.49, 0.33]], "In": [[4.37, 4.05, 5.26], [6.34, 3.51, 7.81], [0.86, 1.62, 10.27], [7.48, 6.42, 5.76], [4.92, 5.69, 2.5], [4.03, 8.8, 2.1], [4.12, 2.08, 2.54], [0.23, 10.03, 2.68], [6.18, 9.46, 5.25], [3.45, 7.44, 7.26], [9.12, 0.87, 7.53]], "O": [[3.79, 5.51, 6.58], [2.97, 7.85, 0.4], [3.23, 6.9, 2.96], [9.73, 1.24, 9.54], [0.3, 6.13, 0.24], [7.69, 0.06, 5.68], [7.4, 1.76, 8.16], [4.7, 9.78, 3.91], [0.41, 8.49, 1.19], [3.91, 4.01, 3.27], [5.45, 2.44, 6.18], [7.54, 7.91, 7.19], [4.9, 7.29, 8.92], [10.24, 8.58, 4.11], [4.75, 10.43, 1.02], [4.1, 2.26, 0.45], [8.04, 2.93, 4.55], [2.4, 0.28, 6.26], [9.07, 3.79, 0.93], [7.3, 0.95, 0.08], [1.99, 8.0, 5.87], [7.64, 5.03, 7.35], [6.71, 4.68, 2.13], [5.97, 1.51, 3.12], [9.99, 9.79, 7.11], [1.15, 3.26, 0.76], [2.51, 5.82, 8.91], [9.85, 6.95, 7.92], [8.95, 5.58, 4.45], [2.82, 2.98, 6.29], [10.66, 0.78, 1.33], [4.36, 5.25, 0.44], [9.63, 8.98, 9.97], [0.74, 6.27, 3.54], [2.41, 1.3, 3.35], [2.12, 9.27, 3.23], [4.74, 0.65, 8.83], [1.59, 2.93, 8.69], [7.38, 8.04, 4.32], [5.76, 7.57, 1.9], [1.78, 8.44, 8.44], [2.17, 0.05, 10.24], [4.96, 8.91, 6.81], [8.81, 7.06, 1.95], [8.02, 9.83, 1.92], [0.52, 3.19, 4.1], [6.12, 5.24, 4.68], [10.56, 0.47, 4.38], [6.69, 3.79, 9.98], [0.87, 4.98, 6.84], [8.29, 6.49, 10.19], [9.88, 4.22, 9.12], [7.23, 9.69, 8.89], [10.29, 2.26, 6.58], [4.38, 3.6, 8.6]], "Zn": [[9.7, 2.17, 4.58], [3.02, 10.5, 4.51], [0.85, 2.3, 2.42], [1.61, 6.84, 1.53], [6.69, 1.62, 4.89], [9.08, 10.62, 0.27], [1.5, 1.84, 5.27], [7.62, 5.11, 0.55], [0.55, 4.88, 4.95], [9.33, 9.89, 5.13], [0.89, 6.63, 8.21], [3.8, 1.47, 7.2], [8.33, 2.55, 10.42], [6.53, 0.29, 1.78], [1.27, 9.6, 6.95], [1.51, 9.0, 10.31]]}}, "density": {"method": "The volume that VASP's r²SCAN+rVV10 gave after the learned potential's quench.", "known_error": "It was 4% from the measured density (root mean square) in 45 oxide glasses and dense films.", "g_per_cm3": 5.6}, "thermal_conductivity": {"method": "Calculated by the harmonic theory of Allen and Feldman, in r²SCAN+rVV10 without spin, by our plane-wave PAW DFT code. That relaxed the cell's atoms again at its volume, to 0.003 eV/Å, and found its force constants by perturbation theory, at 500 eV and Γ. They were interpolated to 4×4×4 wavevectors, with the long-ranged forces of the Born charges. A mode's diffusivity sums its couplings to the others by the heat flux, and we gave that sum's delta function a Gaussian's standard deviation of 0.97 meV, which is four spacings of the lower half of the modes. The modes have Bose–Einstein statistics, and the structure is frozen at every temperature. Anharmonicity, the long free paths of sound waves, any electrons' heat and a film's interfaces are left out.", "known_error": "It usually reads low, and it failed its check on films. For about 55 bulk oxide glasses at room temperature, it gave a median 0.8 of the measured value, and 0.65 to 1.1 for eight in ten. About a quarter of those were measured as diffusivities, which we multiplied by our own heat capacities. For 19 oxide and nitride films the median was 0.8 too, but that range was 0.5 to 1.6, and it predicted the changes between one laboratory's films no better than assuming none. In–Zn and In–Ga–Zn oxides read 0.45 to 0.75, and no oxide of Hf or Zr could be checked. Other temperatures are nearly unchecked, and the cold values can be much lower still, as Si₃N₄'s was at 100 K.", "at_300_k_w_per_m_k": 0.755, "along_x_y_and_z_at_300_k_w_per_m_k": [0.751, 0.785, 0.73], "by_temperature_w_per_m_k": {"100 K": 0.46, "150 K": 0.583, "200 K": 0.663, "250 K": 0.717, "300 K": 0.755, "400 K": 0.801, "500 K": 0.826, "600 K": 0.841}}, "dielectric_response": {"method": "Perturbation theory in r²SCAN+rVV10 by our DFT code, on a shifted 2×2×2 mesh, with the ions' part from the harmonic modes at Γ. One soft mode can dominate that part in a cell.", "known_error": "These weren't themselves checked against measurements. In 356 oxide cells both constants were a median 2% above those of a method in VASP, whose static constant erred by about 25% against measured oxides. That one was 1.6 to 1.8 times too high for five of nine films with much La or Zr, and only 0.4 to 0.6 of the four highest measured constants, those of Nb₂O₅, SrTa₂O₆, LaLuO₃ and a bismuth borate.", "electronic_dielectric_constant": 3.92, "static_dielectric_constant": 12.3, "mean_born_charges_e": {"Ga": 2.83, "In": 3.13, "O": -2.02, "Zn": 2.14}}, "notes_on_the_results": {"remarks": ["One melt gave no relaxation. The relaxation stalled."]}, "run_times": ["r²SCAN+rVV10 relaxation, perturbation theory with a field and Allen–Feldman sums in our DFT code (97 atoms): 617 s on 16 vCPUs (AMD EPYC)."]}